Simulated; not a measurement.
{"formula": "CuRuF7", "space_group": "Imma", "property": "Bader charges", "method": {"name": "r²SCAN+U (U = 3 eV on Cu), with Bader's analysis of the density", "program": "our DFT code", "known_error": "In our tests on over 100 crystals, our DFT code's and VASP's mean charges of an element differed by 0.01 e in the median, and by about 0.3 e at most, in perchlorates, where our DFT code's match a calculation with all the electrons."}, "notes": ["Sites are numbered by element in the order of the structure's list, and are given only where an element's atoms differ by 0.05 e or more.", "A Bader charge is not an oxidation state: in a salt it's usually smaller, and in an alloy it also counts how the atoms share the space.", "Our own script averages the atoms' charges, and gives any maximum of the density on a bond between two like atoms of a non-metal or metalloid to those atoms.", "The remaining notes are on the crystal's structure and ground state.", "r²SCAN+U can choose the wrong magnetic order, or give one to a crystal that really has none.", "Where Cu is beyond divalent, the gap and the moments can be false: r²SCAN with a U gave both to LaCuO₃, whose films are paramagnetic metals (Wang et al., arXiv:2504.07369, 2025)."], "caution": "The crystal's structure or ground state is in some doubt; see the notes after the results.", "structure": {"cell": {"a": 7.017, "b": 11.139, "c": 6.843}, "sites": [["Cu", "4c", 0.25, 0.25, 0.25], ["Ru", "4a", 0, 0, 0], ["F", "4e", 0, 0.25, 0.3364], ["F", "8h", 0, 0.0301, 0.7356], ["F", "16j", 0.1885, 0.1186, 0.0372]], "relaxed_in": "r²SCAN+U (U = 3 eV on Cu)", "starting_structure": "a guess, made by putting other elements into another crystal's structure, and relaxing or resizing it with learned potentials"}, "values": {"mean_charges_e": {"Cu": 1.51, "Ru": 2.54, "F": -0.58}, "charges_of_unlike_sites_e": {"F1": -0.69, "F2": -0.51, "F3": -0.59}, "mean_basin_volumes_Å3": {"Cu": 8.8, "Ru": 9.4, "F": 14.7}}, "ground_state": {"method": "r²SCAN+U", "program": "our DFT code", "energy_above_hull_meV_per_atom": 0, "magnetic_order": "antiferromagnetic"}, "notes_on_the_results": {"notes": ["The basins leave out 9% of the cell, where the density is under 0.001 electrons per bohr³.", "The remaining notes are on the crystal's structure and ground state.", "The crystal has moments on Ru, which has no U, and in our tests on such compounds the gap in r²SCAN+U was typically a third of HSE06's.", "The ground state leaves out spin–orbit coupling, which is strong on Ru, and can change or remove the moments, and with them the order and any gap."]}, "run_times": {"this_property": ["Our DFT code, r²SCAN+U single point with Bader charges (18 atoms, 144 k-points, spin-polarised): 62 s on 16 vCPUs (AMD EPYC)."]}}